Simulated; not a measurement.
{"formula": "BaSe2O5", "space_group": "P2_1/c", "property": "band gap", "method": {"name": "HSE06, without phonons or spin–orbit coupling, but for the values that name the coupling", "program": "dft"}, "notes": ["HSE06's band edges were sought on its k-mesh, at points where the ground state's bands lie at or near their edges, and where its own levels pointed to a narrower gap. So a place that symmetry doesn't fix is usually taken from those bands, and is only rough.", "Coordinates of k are in the reciprocal axes of the conventional cell."], "structure": {"cell": {"a": 4.577, "b": 11.756, "c": 9.786, "beta": 92.48}, "sites": [["Ba", "4e", 0.2434, 0.1692, 0.4619], ["Se", "4e", 0.1852, 0.6053, 0.7436], ["Se", "4e", 0.2688, 0.5808, 0.355], ["O", "4e", 0.1169, 0.0358, 0.1578], ["O", "4e", 0.1554, 0.1566, 0.7584], ["O", "4e", 0.2335, 0.6913, 0.4598], ["O", "4e", 0.2404, 0.5585, 0.9043], ["O", "4e", 0.2887, 0.6388, 0.2001]], "relaxed_in": "r²SCAN", "starting_structure": "a calculated one from the Materials Project"}, "values": {"band_gap_eV": 4.92, "gap_type": "direct", "valence_top_at": "near k = (0.47, 0.01, 0.29)", "conduction_bottom_at": "near k = (0.47, 0.01, 0.29)", "least_direct_gap_eV": 4.92, "band_gap_with_spin_orbit_eV": 4.92}, "ground_state": {"method": "r²SCAN", "program": "dft", "energy_above_hull_meV_per_atom": 0, "band_gap_eV": 3.94, "magnetic_order": "none"}, "notes_on_the_results": {"notes": ["Spin–orbit coupling doesn't change the gap in r²SCAN on this structure, and so is taken not to change HSE06's."], "on_the_method": {"known_error": "In our tests on crystals other than halides to which it gave 4 to 6 eV, HSE06 missed 14 measured band gaps by 0.4 eV on average, nearly always too narrow, and 28 edges of absorption by as much, either way."}}, "run_times": {"this_property": ["HSE06 single point with band energies (32 atoms, 12 k-points, bands at 4 k-points): 30 s on 16 vCPUs (AMD EPYC).", "r²SCAN+SOC single point with band energies (32 atoms, 20 k-points, with a search for the band edges over many further k-points): 1.7 min on 16 vCPUs (AMD EPYC).", "Together these used 36 vCPU-minutes.", "Of these, the runs added for a study of the band edges with spin–orbit coupling (methods run: r²SCAN+SOC) used 28 vCPU-minutes.", "A calculation may also rest on runs that weren't added for it."]}}